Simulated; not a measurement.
{"formula": "K3Pt2O4", "space_group": "Cmcm", "property": "surface energy and work function", "of": {"face": "(0 1 0)", "termination": "K, with 2 K at 0.66 Å beneath it as cut"}, "method": {"name": "r²SCAN on a slab", "program": "dft", "known_error": "In our r²SCAN tests on four faces of Fe and Ni, work functions were 0.25 to 1.0 eV too low, and Fe's mean surface energy matched measurement; other magnets' are untested."}, "notes": ["The slab was started in the crystal's magnetic order, and no other was tried at the face.", "The surface stress is rough: in our test on one face of a metal, it went from 0.8 to 1.9 N/m with the mesh and the thickness.", "The cut breaks 11.5 K–O (2.83 Å) bonds per nm², for the two new faces together.", "The slab is bare and stoichiometric. A learned potential (PET-OMat) chose its cut and starting positions, from which r²SCAN relaxed it. A reconstruction may have been missed, and no other thickness was tried.", "The values leave out spin–orbit coupling.", "The remaining notes are on the crystal's structure and ground state.", "The ground state's two gaps alone don't show whether spin–orbit coupling has inverted the bands.", "r²SCAN can choose the wrong magnetic order, or give one to a crystal that really has none."], "caution": "Some of these results are doubtful; see the notes after them.", "values": {"surface_energy_J_per_m2": 0.36, "work_function_eV": 2.08, "tensile_surface_stress_averaged_over_directions_N_per_m": 0.3, "outer_atoms_move_out_from_slab_middle_A": {"K": -0.12}}, "structure": {"cell": {"a": 6.06, "b": 9.278, "c": 11.522}, "sites": [["K", "4c", 0, 0.2825, 0.25], ["K", "8f", 0, 0.354, 0.5666], ["Pt", "4a", 0, 0, 0], ["Pt", "4c", 0, 0.9163, 0.25], ["O", "16h", 0.2094, 0.0878, 0.6139]], "relaxed_in": "r²SCAN", "starting_structure": "a measured one from the Crystallography Open Database", "slab": {"atoms": 54, "thickness_A": 13.9, "surface_cell": {"a": 6.06, "b": 11.52, "gamma": 90.0}}}, "ground_state": {"method": "r²SCAN", "program": "dft", "energy_above_hull_meV_per_atom": 0, "magnetic_order": "ferromagnetic", "kind_of_order_is_decided_in_this_method": false}, "notes_on_the_results": {"notes": ["The atoms of so soft a crystal can stay where the learned potential left them, with forces under the limit, so the outer atoms' moves are unsure.", "The remaining notes are on the crystal's structure and ground state.", "The magnetic order is undecided, since the lowest states are too close to rank with confidence.", "In r²SCAN, a gap as narrow as this crystal's is often half the real one, or less."]}, "run_times": {"this_property": ["The learned potential PET-OMat, first guess at the structure, which DFT may not use (18 atoms): 10 s on 4 vCPUs (AMD EPYC).", "The learned potential PET-OMat, screening and relaxations of candidate slabs, 3 runs (at most 96 atoms): from 74 s (1 face) to 5.8 min (13 faces) on 16 vCPUs (AMD EPYC), summing to 8.6 min.", "r²SCAN relaxation in a fixed cell, 3 runs (54 atoms, spin-polarised, cell with vacuum): from 1.9 min (24 k-points, 5 steps) to 4.2 min (21 k-points, 6 steps) on 16 vCPUs (AMD EPYC), summing to 8.8 min.", "r²SCAN single point, 6 runs (spin-polarised): from 67 s (18 atoms, 650 k-points) to 5.1 min (54 atoms, 50 k-points, cell with vacuum) on 16 vCPUs (AMD EPYC), summing to 13 min.", "r²SCAN single point with band energies (54 atoms, 50 k-points, bands at 18 k-points, spin-polarised, cell with vacuum): 2.7 min on 16 vCPUs (AMD EPYC).", "Together these used 8.8 vCPU-hours.", "These runs were for 3 cuts of its faces together."]}}